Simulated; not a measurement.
{"step": "CH3OH* → CH2OH* + H*", "covered_by": "Me-amd*, 4 in the cell, or 2.4 a nm²", "abbreviations": {"Me-amd": "N,N'-dimethylacetamidinate, C4H9N2"}, "face": "Ru(10-15)", "about": "Part of a network of reactions for the thermal atomic layer deposition of Ru on itself. The slab was cut from the crystal at rev-vdW-DF2's lattice (a = 2.711, c = 4.276 Å), and is 7.2 Å thick, with its lowest 50% of atoms held. It has narrow (0001) terraces, between steps of both close-packed sorts. In rev-vdW-DF2's tests of this slab with Cl, CO and an adatom, a finer k-mesh than the energies' moved an energy of adsorption by up to 0.01 eV (0.6%), a wider cell (where the site was the same) by 0.01 eV (0.6%), and more held layers by 0.13 eV (7.0%), where the percentages are of those energies' mean size.", "method": "Plane-wave PAW DFT in our DFT code. rev-vdW-DF2 made the structures and vibrations, from starts that learned potentials proposed, and r²SCAN+rVV10, optB88-vdW and RPBE are single points on those structures. optB88-vdW is close kin to rev-vdW-DF2, so their agreement shows little. RPBE has no dispersion, so it binds large fragments too weakly, to the slab and to each other. A star marks what is adsorbed. Energies are electronic, with no zero-point energy unless they say so. PET-MAD ran with D3 dispersion. The slab is Ru100, with its lowest 50 atoms held, in a cell of 1.69 nm² by 25 Å, with a dipole correction. Its k-mesh is 2×2 shifted for structures and 2×2 shifted for energies, which are extrapolated from a Gaussian smearing of 0.2 eV. Each energy had a search for lower electronic states. rev-vdW-DF2's also tested for a magnet, and the other methods have spin only where it found one. In a bond or a structure the slab's atoms are marked (s) and the layer's (l), and z is from the slab's highest atom under the layer alone. Atoms count as bonded within 1.22 times the sum of their covalent radii plus 0.1 Å, and hollows of different stacking aren't told apart. Wavenumbers are with the slab held still, so by the reduced mass the stretch of a bond to one of its atoms is too low, by up to about half where that atom is much the lighter. The layer is held still too, so the stretch of a heavy atom's bond to one of its light atoms can be several times too low. The layer's copies are spectators, and whatever the equation names is added to them. Every structure has that same count, which stay whole on the slab but are arranged anew, and its energy is taken against the layer alone, as its own search arranged it, which needn't be the lowest way. What is added can squeeze the spectators into the rest of a small cell, which can cost more than on a wide face at this coverage. Only a metal atom that is added, bare or in a complex, may bond to spectators, and not if one of its ligands is their like. Any other bond to one counts as another species, and so as another step. Whether such a layer would form, or last at a process's temperature, isn't tested here. Each reactant and product is at its lowest found, in a cell of its own with the whole layer.", "the_layer_alone_in_rev-vdW-DF2": {"copies_by_their_bonds": {"N to 1 Ru (×2)": 4}}, "search": "The learned potential PET-MAD began 18 scans and 40 guesses with the bonds half made, tried tops in 64 further arrangements of the spectators, and refined the lowest. DFT tried 3 of its lowest paths, and a lower one may exist. Moves between sites, of the spectators too, are taken to be faster than the step.", "known_errors": ["Against 15 barriers of small molecules on Ru, Rh, Ir and NiAl, derived from measurements (three are those of functionals that match molecular beams, one of them RPBE), the mean absolute error was 0.41 eV (46% of the mean size) in rev-vdW-DF2, 0.50 (55%) in r²SCAN+rVV10, 0.35 (39%) in optB88-vdW and 0.16 (18%) in RPBE. On average rev-vdW-DF2 put the 7 from the gas 0.56 eV (77%) too low, the 5 splittings on the surface 0.29 eV (31%) too low and the 3 recombinations 0.28 eV (22%) too high. In rev-vdW-DF2, 29 differences between them of over 0.2 eV (0.87 on average) were 58% off, and 86% had the right sign. So rev-vdW-DF2 missed our pass mark (0.2 eV and 25%, with differences under 50% off and 85% right in sign). RPBE met it. Trends between faces are barely tested. No measured case had a halogen, a precursor or a large ligand, or was on Mo or a silicide.", "That check is of clean faces. Among spectators only two values were checked, water's binding among O on Ru and CO's barrier to burning among O on Rh (with 0.44 of a layer, against the measured 0.5), and the mean absolute error was 0.18 eV (20% of the mean size) in rev-vdW-DF2, 0.33 (37%) in r²SCAN+rVV10, 0.18 (21%) in optB88-vdW and 0.27 (30%) in RPBE. These are too few for a pass.", "A lower arrangement may exist. A fragment that is no step's reactant has seldom had such a start.", "Of 161 random states and tops on covered faces, a search twice as long from another seed found one lower by over 0.1 eV for 29 (18%), by 1.12 eV at most, and only a higher one for 25. It found one for 1 of the 2 that had none.", "In 14 random cases with no spin in the narrower cells, VASP's r²SCAN+rVV10 gave the saddles' heights over their two ends within 0.008 eV of this program's on average (1.0% of their mean size), and 0.04 eV at worst."], "outcome": "The top is a saddle that was converged on DFT's forces, with a negative curvature along its mode. DFT relaxations from its two sides gave the structures before and after it. Those could stop at 0.05 eV/Å, so either may be a shelf and no true minimum.", "top_above_the_reactants_eV": {"covered": {"rev-vdW-DF2": 0.61, "r²SCAN+rVV10": 0.59, "optB88-vdW": 0.75, "RPBE": 0.82, "range": "0.23 eV, 33% of their mean size (0.16 eV without RPBE)"}, "clean": {"rev-vdW-DF2": 0.41, "r²SCAN+rVV10": 0.39, "optB88-vdW": 0.52, "RPBE": 0.63}}, "top_above_the_free_molecule_eV": {"covered": {"rev-vdW-DF2": -0.08, "r²SCAN+rVV10": -0.25, "optB88-vdW": -0.03, "RPBE": 1.1, "range": "1.35 eV, 370% of their mean size (0.22 eV without RPBE)", "signs": "differ, but only by RPBE's"}, "clean": {"rev-vdW-DF2": -0.61, "r²SCAN+rVV10": -0.81, "optB88-vdW": -0.52, "RPBE": 0.23}}, "top_above_the_products_eV": {"covered": {"rev-vdW-DF2": 0.82, "r²SCAN+rVV10": 0.87, "optB88-vdW": 0.84, "RPBE": 0.75, "range": "0.12 eV, 15% of their mean size (0.05 eV without RPBE)"}, "clean": {"rev-vdW-DF2": 0.85, "r²SCAN+rVV10": 0.91, "optB88-vdW": 0.9, "RPBE": 0.89}}, "reaction_energy_eV": {"covered": {"rev-vdW-DF2": -0.21, "r²SCAN+rVV10": -0.29, "optB88-vdW": -0.1, "RPBE": 0.08, "range": "0.37 eV, 218% of their mean size (0.19 eV without RPBE)", "signs": "differ, but only by RPBE's"}, "clean": {"rev-vdW-DF2": -0.44, "r²SCAN+rVV10": -0.52, "optB88-vdW": -0.37, "RPBE": -0.26}}, "rise_of_the_top_from_the_clean_face_eV": {"rev-vdW-DF2": 0.53, "r²SCAN+rVV10": 0.56, "optB88-vdW": 0.48, "RPBE": 0.87, "range": "0.39 eV, 64% of their mean size (0.08 eV without RPBE)", "signs": "agree"}, "rates": {"about": "By transition-state theory, at kT/h over the highest in free energy of the top and the two sides, with no tunnelling, diffusion or count of equivalent paths. Where two fragments meet, a constant is per site, and is to be multiplied by both coverages. The adsorbate's atoms vibrate harmonically on a rigid slab, with imaginary modes and those under 50 cm⁻¹ raised to that, which understates the entropy of what is loosely bound. They leave out the layer's own vibrations and the entropy of its arrangements.", "°C": [200, 300, 400], "forward": {"rev-vdW-DF2_zero_point_change_to_the_top_eV": -0.17, "rev-vdW-DF2_prefactor_over_the_top_at_300_°C_per_s": "1.5e+12", "log10_rate_constant_per_s": {"rev-vdW-DF2": [7.5, 8.3, 8.9], "r²SCAN+rVV10": [7.7, 8.5, 9.1], "optB88-vdW": [6.0, 7.1, 7.9], "RPBE": [5.2, 6.4, 7.3], "range": [2.5, 2.1, 1.8], "range_without_RPBE": [1.7, 1.4, 1.2]}}, "backward": {"rev-vdW-DF2_zero_point_change_to_the_top_eV": -0.02, "rev-vdW-DF2_prefactor_over_the_top_at_300_°C_per_s": "1.1e+13", "log10_rate_constant_per_s": {"rev-vdW-DF2": [4.4, 5.9, 7.0], "r²SCAN+rVV10": [3.8, 5.5, 6.7], "optB88-vdW": [4.1, 5.7, 6.9], "RPBE": [5.2, 6.6, 7.6], "range": [1.4, 1.1, 0.9], "range_without_RPBE": [0.6, 0.4, 0.3]}}, "from_the_gas": {"about": "Of an ideal gas that is trapped at every collision, and then either leaves or takes this step, on 15 sites a nm². It assumes a free way to where the path begins, which may be a ready hole in the layer, so the real chance may be orders of magnitude lower.", "collisions_per_site_and_s_at_10_Pa": [14000.0, 13000.0, 12000.0], "log10_chance_per_collision_if_the_way_in_is_free": {"rev-vdW-DF2": [-2.4, -2.7, -2.8], "r²SCAN+rVV10": [-0.7, -1.2, -1.6], "optB88-vdW": [-2.9, -3.1, -3.2], "RPBE": [-15.0, -13.0, -11.7], "range": [14.3, 11.8, 10.1], "range_without_RPBE": [2.2, 1.9, 1.6]}}}, "in_rev-vdW-DF2": {"apart": {"CH3OH*": "O to 1 Ru", "CH2OH*": "C to 1 Ru; O to 1 Ru", "H*": "H to 3 Ru"}, "along_the_path": {"before": {"eV_against_the_top_on_the_structures_mesh": -0.61, "parting_C1–H2_Å": 1.1, "bonded": "O to 1 Ru"}, "top": {"eV_against_the_top_on_the_structures_mesh": 0.0, "parting_C1–H2_Å": 1.48, "bonded": "C to 1 Ru; H to 1 Ru"}, "after": {"eV_against_the_top_on_the_structures_mesh": -0.6, "parting_C1–H2_Å": 2.31, "bonded": "C to 1 Ru; H to 3 Ru; O to 1 Ru"}}, "at_the_top": {"bonds_to_the_slab_Å": {"C1–Ru(s)": [2.3], "H2–Ru(s)": [1.71]}, "own_bonds_Å": {"C1–H3": 1.09, "C1–H4": 1.1, "C1–O5": 1.44, "O5–H6": 1.0}, "bader_charge_e": -0.18, "bader_charges_e": {"C1": 0.28, "H2": -0.02, "H3": 0.05, "H4": 0.03, "O5": -1.05, "H6": 0.53}, "work_function_eV": {"the_layer_alone": 2.95, "with_it": 2.9}, "wavenumbers_cm-1": "940i 123 155 214 238 401 537 636 750 906 1049 1158 1292 1376 1701 2914 3031 3159", "to_the_nearest_spectators_Å": ["H3–N(l) 2.60", "H4–H(l) 2.65", "H6–C(l) 2.83"], "structure_Å": "C1 0.00 0.00 1.31; H2 0.30 0.81 0.11; H3 -0.93 -0.26 1.82; H4 0.52 0.80 1.86; O5 0.82 -1.18 1.27; H6 1.69 -0.93 0.86; Ru(s) -1.01 0.14 -0.76; N(l) -2.35 -2.43 1.99; H(l) 0.26 3.41 1.46; C(l) 3.65 0.04 2.66"}}, "notes": ["Some of the clean face's values are from a cell of another width.", "In RPBE the reactant lies above the free molecule at this structure, so barriers and rates from that state mean little there."], "doubts": ["The barrier to getting through the layer from the gas has no estimate here, and may be what limits this step."], "run_times": ["a search for a fragment's layers with the learned potential PET-MAD (220 atoms): 7,335 s on 16 vCPUs (AMD EPYC).", "anneals by molecular dynamics, and relaxations with a learned potential, and not DFT (160 atoms): 135 s on one shared H100.", "relaxations with a learned potential, and not DFT (160 atoms): 3 s on one shared H100.", "rev-vdW-DF2 relaxation of a slab in our DFT code, 4 runs (160 atoms): 774 to 1,105 s each on 16 vCPUs (AMD EPYC).", "rev-vdW-DF2 single point on a slab in our DFT code, with a search for lower electronic states, 3 runs (160 to 166 atoms): 194 to 714 s each on 16 vCPUs (AMD EPYC, Intel Xeon).", "a search for a fragment's poses with the learned potential PET-MAD (106 atoms): 294 s on 16 vCPUs (Intel Xeon).", "a search for a step's saddles with the learned potential PET-MAD, 2 runs (106 to 166 atoms): 728 to 2,127 s each on 16 vCPUs (AMD EPYC).", "a search for a fragment's poses among spectators with the learned potential PET-MAD (166 atoms): 1,278 s on 16 vCPUs (Intel Xeon).", "rev-vdW-DF2 search for a saddle and its ends in our DFT code, with the learned potential PET-MAD choosing the steps (166 atoms): 2,605 s on 16 vCPUs (AMD EPYC).", "r²SCAN+rVV10 single point on a slab in our DFT code, with a search for lower electronic states, 2 runs (160 to 166 atoms): 316 to 351 s each on 16 vCPUs (AMD EPYC).", "optB88-vdW single point on a slab in our DFT code, with a search for lower electronic states, 2 runs (160 to 166 atoms): 80 to 124 s each on 16 vCPUs (AMD EPYC).", "RPBE single point on a slab in our DFT code, with a search for lower electronic states, 2 runs (160 to 166 atoms): 51 to 63 s each on 16 vCPUs (AMD EPYC).", "rev-vdW-DF2 force constants of an adsorbate by finite differences in our DFT code (166 atoms): 1,635 s on 16 vCPUs (AMD EPYC)."]}